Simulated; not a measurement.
{"formula": "C4H4F3LiO6S", "space_group": "P2_1/c", "property": "Bader charges", "method": {"name": "r²SCAN+rVV10, with Bader's analysis of the density", "program": "our DFT code", "known_error": "In our tests on over 100 crystals, our DFT code's and VASP's mean charges of an element differed by 0.01 e in the median, and by about 0.3 e at most, in perchlorates, where our DFT code's match a calculation with all the electrons."}, "notes": ["Sites are numbered by element in the order of the structure's list, and are given only where an element's atoms differ by 0.05 e or more.", "A Bader charge is not an oxidation state: in a salt it's usually smaller, and in an alloy it also counts how the atoms share the space.", "Our own script averages the atoms' charges, and gives any maximum of the density on a bond between two like atoms of a non-metal or metalloid to those atoms.", "The remaining notes are on the crystal's structure and ground state.", "The gap in r²SCAN+rVV10 is typically 20 to 30% too narrow, by our tests."], "structure": {"cell": {"a": 5.084, "b": 10.403, "c": 16.215, "beta": 108.21}, "sites": [["Li", "4e", 0.1205, 0.0913, 0.4053], ["H", "4e", 0.2639, -0.0031, 0.7435], ["H", "4e", 0.2527, 0.6464, 0.7682], ["H", "4e", 0.4292, 0.1245, 0.6459], ["H", "4e", 0.4312, 0.5318, 0.6696], ["C", "4e", 0.1808, 0.6658, 0.4596], ["C", "4e", 0.2916, 0.2175, 0.2785], ["C", "4e", 0.4086, 0.0719, 0.7753], ["C", "4e", 0.4771, 0.6493, 0.7861], ["O", "4e", 0.0917, 0.5913, 0.926], ["O", "4e", 0.2073, 0.662, 0.0777], ["O", "4e", 0.1928, 0.1198, 0.2976], ["O", "4e", 0.2564, 0.1667, 0.8081], ["O", "4e", 0.4367, 0.1576, 0.4941], ["O", "4e", 0.4426, 0.2195, 0.2254], ["S", "4e", 0.2706, 0.668, 0.9963], ["F", "4e", 0.0864, 0.144, 0.0521], ["F", "4e", 0.232, 0.6446, 0.3848], ["F", "4e", 0.3311, 0.5845, 0.5192]], "relaxed_in": "r²SCAN+rVV10", "starting_structure": "a measured one from the Crystallography Open Database"}, "values": {"mean_charges_e": {"Li": 0.91, "H": 0.09, "C": 1.26, "O": -1.3, "S": 3.49, "F": -0.67}, "charges_of_unlike_sites_e": {"C1": 1.85, "C2": 2.35, "C3": 0.43, "C4": 0.42, "O1": -1.42, "O2": -1.42, "O3": -1.3, "O4": -1.13, "O5": -1.42, "O6": -1.13}, "mean_basin_volumes_Å3": {"Li": 3.1, "H": 6.0, "C": 5.6, "O": 16.5, "S": 4.8, "F": 14.7}}, "ground_state": {"method": "r²SCAN+rVV10", "program": "our DFT code", "energy_above_hull_meV_per_atom": 248, "magnetic_order": "none"}, "notes_on_the_results": {"notes": ["The basins leave out 3% of the cell, where the density is under 0.001 electrons per bohr³."]}, "run_times": {"this_property": ["Our DFT code, r²SCAN+rVV10 single point with Bader charges (76 atoms, 48 k-points): 53 s on 16 vCPUs (AMD EPYC)."]}}